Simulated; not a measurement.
{"formula": "Cs2KUS4", "space_group": "P2/m", "property": "altermagnetism and spin splitting", "method": {"name": "r²SCAN+rVV10", "program": "dft", "known_error": "Its classing of a given order agreed with a second analysis for all 137 antiferromagnets in our tests, so it is as sure as the calculated order and structure."}, "notes": ["The values leave out spin–orbit coupling.", "The remaining notes are on the crystal's structure and ground state.", "A partly filled 5f shell has several states in r²SCAN, and a calculation can end in one that is up to 0.1 eV per atom above the lowest, with another gap and another ranking of the magnetic orders.", "The moments on uranium are the spins alone, without the orbital moment, which opposes the spin and is usually as large or larger. The real moments on uranium, and their order, may be quite different, or they may vanish.", "r²SCAN puts the filled 5f levels of uranium too high and the empty ones too low, so the real gap may be much wider than r²SCAN's.", "With spin–orbit coupling a gap in r²SCAN+rVV10 is usually too narrow, so it needn't be nearer the real one than the gap without.", "r²SCAN+rVV10 can choose the wrong magnetic order, or give one to a crystal that really has none."], "values": {"is_altermagnet": false, "largest_spin_moment_within_a_sphere_μB": 1.18}, "structure": {"cell": {"a": 7.62, "b": 4.201, "c": 8.275, "beta": 107.24}, "sites": [["Cs", "1a", 0, 0, 0], ["Cs", "1e", 0.5, 0.5, 0], ["K", "1f", 0, 0.5, 0.5], ["U", "1g", 0.5, 0, 0.5], ["S", "2m", 0.2896, 0, 0.6852], ["S", "2n", 0.307, 0.5, 0.3189]], "relaxed_in": "r²SCAN+rVV10", "starting_structure": "a calculated one from the Alexandria database"}, "ground_state": {"method": "r²SCAN+rVV10", "program": "dft", "energy_above_hull_meV_per_atom": 21, "magnetic_order": "antiferromagnetic"}, "notes_on_the_results": {"notes": ["In the calculated order, spins are opposed in all of the U–U pairs at 4.20 Å. The real crystal's pattern can be another.", "It isn't an altermagnet, since a translation takes one spin's atoms to the other's, which makes the two spins' bands the same at every k-point. None of the orders that were searched is one."]}}